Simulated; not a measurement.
{"formula": "TiCuZn11", "space_group": "C2/m", "property": "relaxed structure and formation energy", "method": {"name": "r²SCAN", "program": "dft", "known_error": "On alloys and other crystals with few anions or none in our tests, it missed measured formation enthalpies by 0.05 eV per atom and volumes by 1.5% on average. Its competing phases and elements may have used any of our builds. Put on one zero, their energies agreed within 0.13 meV per atom in nine of ten, but about one magnetic run in fifty ended in another state."}, "notes": ["A learned potential took the relaxation's first steps, and DFT finished it. No distortion of lower symmetry was looked for, except any that an order of spins or orbitals brings, so the crystal may be unstable against one.", "The hull is built from a list of measured and predicted phases of these elements, in the same method. Most of those were relaxed by a learned potential and then loosely by DFT, which in a few left the potential's cell as it was.", "In our tests the cohesive energies of 22 transition metals missed by 0.4 eV per atom on average, and a compound carries its elements' errors in proportion.", "The states at the Fermi level are averaged over about 0.1 eV.", "A label such as Zn1 counts that element's sites, in the structure's order.", "The formation energy is relative to ω-Ti (lower in r²SCAN than its usual form), fcc Cu and hcp Zn.", "Our list of phases has no other structure of this formula, so none was compared.", "r²SCAN can give a metal moments that are too large, or that the real one lacks, and can choose the wrong order."], "structure": {"cell": {"a": 5.02, "b": 12.102, "c": 6.539, "beta": 112.59}, "sites": [["Ti", "2a", 0, 0, 0], ["Cu", "2d", 0, 0.5, 0.5], ["Zn", "2c", 0, 0, 0.5], ["Zn", "4e", 0.25, 0.25, 0], ["Zn", "8j", 0.1014, 0.3958, 0.2116], ["Zn", "8j", 0.1834, 0.1716, 0.3509]], "relaxed_in": "r²SCAN", "before_relaxation": {"source": "a calculated one from the Alexandria database", "space_group": "C2/m", "cell": {"a": 5.136, "b": 12.24, "c": 6.629, "beta": 112.79}, "sites": [["Ti", "2a", 0, 0, 0], ["Cu", "2d", 0, 0.5, 0.5], ["Zn", "2c", 0, 0, 0.5], ["Zn", "4e", 0.25, 0.25, 0], ["Zn", "8j", 0.1013, 0.3952, 0.2128], ["Zn", "8j", 0.1828, 0.1716, 0.3503]]}}, "values": {"formation_energy_eV_per_atom": -0.092, "energy_above_hull_meV_per_atom": 22, "cohesive_energy_eV_per_atom": 2.0, "band_gap_eV": 0.0, "states_at_fermi_level_per_eV_per_atom": 0.23, "unenhanced_sommerfeld_coefficient_mJ_per_K2_per_mol_of_atoms": 0.55, "density_g_per_cm3": 7.52, "volume_Å3_per_atom": 14.11, "magnetic_order": "antiferromagnetic", "kind_of_order_is_decided_in_this_method": true, "net_moment_μB_per_formula_unit": 0.0, "dimensions_of_bonding": 3, "is_polar": false, "nearest_neighbours_Å": {"Cu–Zn": 2.48, "Zn–Zn": 2.5, "Ti–Zn": 2.97}, "neighbours": {"Ti": "18 Zn at 2.97 to 3.28 Å and 2 Cu at 3.27 Å", "Cu": "10 Zn (4 at 2.48, 2 at 2.51 and 4 at 2.57 Å) and 2 Ti at 3.27 Å [icosahedron]", "Zn1": "8 Zn (4 at 2.50 and 4 at 2.61 Å), 2 Cu at 2.51 Å and 2 Ti at 3.27 Å [icosahedron]", "Zn2": "10 Zn at 2.50 to 2.66 Å and 2 Ti at 3.28 Å [icosahedron]", "Zn3": "1 Cu at 2.48 Å, 9 Zn at 2.50 to 2.84 Å and 2 Ti at 3.07 and 3.10 Å [distorted icosahedron]", "Zn4": "1 Cu at 2.57 Å, 12 Zn at 2.61 to 3.15 Å and 1 Ti at 2.97 Å"}, "lowest_mixture_of_other_formulas": [{"formula": "TiCu2Zn20", "space_group": "Fd-3m", "share_of_atoms": 0.885, "formation_energy_eV_per_atom": -0.091, "structure_is_by_analogy": true}, {"formula": "TiZn2", "space_group": "P6_3/mmc", "share_of_atoms": 0.115, "formation_energy_eV_per_atom": -0.29, "structure_is_from": "the Materials Project"}], "energy_above_that_mixture_meV_per_atom": 22}, "run_times": {"relaxation_and_ground_state": ["The learned potential PET-MAD, first guess at the structure, which DFT may not use (13 atoms): 13 s on 4 vCPUs (Intel Xeon).", "r²SCAN single point, 2 runs (13 atoms): 16 s (48 k-points, spin-polarised) and 18 s (192 k-points, light settings) on 4 vCPUs (AMD EPYC).", "r²SCAN single point, 8 runs (spin-polarised): from 11 s (13 atoms, 192 k-points, light settings) to 99 s (26 atoms, 96 k-points, light settings) on 16 vCPUs, summing to 5.0 min.", "r²SCAN relaxation, 3 runs (13 atoms, spin-polarised, 4 steps): from 21 s (240 k-points) to 49 s (480 k-points) on 16 vCPUs (AMD EPYC), summing to 93 s.", "r²SCAN single point with band energies (26 atoms, 240 k-points, bands at 186 k-points, spin-polarised): 2.1 min on 16 vCPUs (AMD EPYC).", "Together these used 2.4 vCPU-hours."]}}